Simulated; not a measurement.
{"formula": "Y3MgCo2", "space_group": "P4/mmm", "property": "relaxed structure and formation energy", "method": {"name": "r²SCAN", "program": "dft", "known_error": "On magnetic metals in our tests, it missed measured formation enthalpies by 0.08 eV per atom and volumes by 2% on average. Its competing phases and elements may have used any of our builds. Put on one zero, their energies agreed within 0.13 meV per atom in nine of ten, but about one magnetic run in fifty ended in another state."}, "notes": ["A learned potential took the relaxation's first steps, and DFT finished it. No distortion of lower symmetry was looked for, except any that an order of spins or orbitals brings, so the crystal may be unstable against one.", "The hull is built from a list of measured and predicted phases of these elements, in the same method. Most of those were relaxed by a learned potential and then loosely by DFT, which in a few left the potential's cell as it was.", "In our tests the cohesive energies of 22 transition metals missed by 0.4 eV per atom on average, and a compound carries its elements' errors in proportion.", "The states at the Fermi level are averaged over about 0.1 eV.", "A label such as Y1 counts that element's sites, in the structure's order.", "The formation energy is relative to hcp Y (ferromagnetic in r²SCAN, unlike the real metal; the moments lower that metal by about 40 meV per Y atom), hcp Mg and ferromagnetic fcc Co (lower in r²SCAN than its usual form).", "Our list of phases has no other structure of this formula, so none was compared.", "r²SCAN puts the magnetic metals Cr, Fe and Co too low in energy beside many of their compounds, so one that has been made can seem unstable, most of all where that element is among its competing phases. In our tests, the formation energies of CoSb, Co₂P, Zr₂Co, HfCo₂, FeGe, FeSi and Cr₃Si lay about 0.1 to 0.2 eV per atom above measured ones, but those of Pt's alloys with Cr or Fe (CrPt₃, FePt, FePt₃ and Fe₃Pt) lay about as far below.", "r²SCAN can give a metal moments that are too large, or that the real one lacks, and can choose the wrong order."], "values": {"formation_energy_eV_per_atom": -0.13, "energy_above_hull_meV_per_atom": 0, "cohesive_energy_eV_per_atom": 4.05, "band_gap_eV": 0.0, "states_at_fermi_level_per_eV_per_atom": 0.44, "unenhanced_sommerfeld_coefficient_mJ_per_K2_per_mol_of_atoms": 1.04, "density_g_per_cm3": 5.03, "volume_Å3_per_atom": 22.5, "magnetic_order": "ferromagnetic", "kind_of_order_is_decided_in_this_method": true, "net_moment_μB_per_formula_unit": 1.32, "dimensions_of_bonding": 3, "is_polar": false, "nearest_neighbours_Å": {"Y–Co": 2.89, "Y–Mg": 3.42}, "neighbours": {"Y1": "8 Co at 2.99 Å and 6 Y (2 at 3.33 and 4 at 3.43 Å)", "Y2": "4 Co at 2.89 Å, 5 Y (1 at 3.33 and 4 at 3.43 Å) and 4 Mg at 3.42 Å", "Mg": "8 Y at 3.42 Å and 4 Mg at 3.43 Å [cuboctahedron]", "Co": "8 Y (4 at 2.89 and 4 at 2.99 Å)"}, "shortest_distances_of_other_pairs_Å": {"Co–Co": 3.43, "Mg–Co": 4.0}, "lowest_mixture_of_other_formulas": [{"formula": "YCo", "space_group": "R-3m", "share_of_atoms": 0.667, "formation_energy_eV_per_atom": -0.116, "structure_is_from": "the Materials Project"}, {"formula": "YMg", "space_group": "Pm-3m", "share_of_atoms": 0.333, "formation_energy_eV_per_atom": -0.112, "structure_is_from": "the Materials Project"}], "energy_above_that_mixture_meV_per_atom": -15}, "structure": {"cell": {"a": 3.426, "c": 11.499}, "sites": [["Y", "1a", 0, 0, 0], ["Y", "2g", 0, 0, 0.2895], ["Mg", "1d", 0.5, 0.5, 0.5], ["Co", "2h", 0.5, 0.5, 0.1524]], "relaxed_in": "r²SCAN", "before_relaxation": {"source": "a calculated one from the Alexandria database", "space_group": "P4/mmm", "cell": {"a": 3.379, "c": 11.591}, "sites": [["Y", "1a", 0, 0, 0], ["Y", "2g", 0, 0, 0.2878], ["Mg", "1d", 0.5, 0.5, 0.5], ["Co", "2h", 0.5, 0.5, 0.1512]]}}, "run_times": {"relaxation_and_ground_state": ["The learned potential PET-OMat, first guess at the structure, which DFT may not use (6 atoms): 10 s on 4 vCPUs (AMD EPYC).", "r²SCAN single point, 16 runs: from 8 s (6 atoms, 64 k-points, spin-polarised) to 31 s (12 atoms, 128 k-points, spin-polarised, light settings) on 4 vCPUs (AMD EPYC), summing to 5.2 min.", "r²SCAN single point, 2 runs (spin-polarised): 13 s (12 atoms, 400 k-points) and 26 s (24 atoms, 64 k-points, light settings) on 16 vCPUs (AMD EPYC).", "r²SCAN relaxation, 2 runs (spin-polarised, 5 steps): 14 s (6 atoms, 288 k-points) and 14 s (12 atoms, 144 k-points) on 16 vCPUs (AMD EPYC).", "r²SCAN single point with band energies (6 atoms, 800 k-points, bands at 175 k-points, spin-polarised): 14 s on 16 vCPUs (AMD EPYC).", "Together these used 43 vCPU-minutes."]}}